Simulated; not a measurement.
{"material": "amorphous Ta₇₈Ni₂₂", "nominal_atomic_percent": {"Ni": 22.0, "Ta": 78.0}, "how_its_cells_were_made": "The learned potential PET-MAD-S 1.6 cooled 6 melts of about 100 atoms (starting temperature 2500 to 2900 K) at 20 to 23 K/ps, with its pressure corrected to DFT's, to 45% of their starting temperature, and then to 300 K in a few ps. VASP, in r²SCAN at one k-point, without spin, then relaxed each glass's atoms and volume at 0 K. So fast a quench leaves more disorder than a real glass has, and the composition may really crystallise or unmix.", "cell": "Number 3 of 6. One cell's values scatter about the glass's.", "atoms_in_the_cell": {"Ni": 22, "Ta": 78}, "structure": {"method": "A learned potential's quench, relaxed in r²SCAN by VASP.", "cubic_cell_side_angstrom": 11.879, "positions_angstrom": {"Ni": [[11.2, 5.85, 7.86], [5.54, 5.37, 5.67], [0.28, 1.29, 8.13], [1.79, 11.4, 7.77], [0.14, 2.94, 1.58], [6.06, 8.17, 4.17], [9.02, 1.69, 4.68], [11.5, 3.81, 11.06], [3.66, 1.62, 4.77], [11.33, 10.25, 6.93], [0.77, 4.97, 3.04], [9.82, 5.15, 5.59], [3.01, 3.57, 2.63], [7.39, 4.52, 10.91], [1.32, 11.16, 10.69], [9.44, 4.13, 7.82], [9.85, 0.44, 7.29], [5.21, 6.72, 9.33], [9.1, 9.72, 10.12], [2.04, 1.46, 1.66], [2.94, 7.44, 9.32], [4.15, 6.4, 7.22]], "Ta": [[10.62, 7.94, 9.06], [4.21, 0.09, 6.91], [8.76, 9.65, 7.51], [2.75, 1.91, 9.08], [9.55, 7.34, 0.12], [11.1, 7.95, 6.17], [5.0, 1.2, 2.3], [1.83, 9.66, 5.76], [10.93, 0.68, 2.83], [5.13, 3.48, 4.21], [3.96, 9.08, 7.52], [5.0, 2.9, 7.15], [2.67, 6.25, 1.99], [3.8, 1.58, 11.66], [7.62, 9.49, 0.17], [10.2, 6.73, 3.35], [0.01, 0.35, 5.58], [1.68, 6.96, 7.14], [7.67, 7.65, 2.3], [4.84, 8.45, 1.67], [6.32, 0.88, 4.67], [4.95, 3.99, 1.04], [7.69, 3.38, 5.97], [8.16, 0.48, 1.89], [2.96, 4.83, 5.12], [8.31, 5.04, 1.47], [6.45, 6.58, 11.86], [4.32, 10.49, 4.2], [10.17, 11.84, 11.86], [0.33, 4.84, 5.72], [1.11, 7.12, 4.31], [6.25, 10.29, 8.83], [9.6, 2.7, 0.55], [5.85, 11.42, 11.81], [6.81, 2.24, 11.79], [8.14, 0.21, 10.03], [7.33, 2.95, 2.86], [0.64, 10.82, 1.35], [6.78, 10.32, 2.9], [10.7, 2.65, 6.38], [10.17, 2.07, 9.57], [7.35, 0.67, 7.2], [9.57, 5.28, 10.07], [2.0, 2.5, 6.53], [9.06, 11.18, 4.79], [5.35, 5.94, 2.81], [3.73, 6.18, 11.32], [0.58, 1.49, 11.36], [11.02, 11.17, 9.18], [2.36, 9.08, 2.89], [8.86, 6.64, 7.24], [0.34, 3.8, 8.74], [7.59, 2.88, 8.92], [3.57, 11.02, 9.8], [2.14, 3.93, 11.37], [2.34, 8.72, 11.78], [11.6, 9.75, 3.96], [9.69, 9.76, 2.07], [7.71, 7.64, 9.53], [6.64, 5.23, 8.09], [4.94, 3.83, 10.09], [6.42, 10.23, 5.9], [5.0, 8.8, 10.73], [10.1, 3.67, 3.42], [11.16, 5.23, 1.06], [11.43, 9.28, 11.24], [3.5, 10.96, 1.16], [0.98, 2.64, 3.95], [3.82, 7.59, 4.89], [7.65, 5.71, 4.43], [0.73, 6.42, 10.52], [2.86, 4.76, 8.5], [5.49, 1.12, 9.38], [8.59, 8.51, 4.81], [1.3, 9.2, 8.86], [0.21, 7.84, 1.6], [2.03, 11.87, 3.71], [6.4, 7.73, 6.84]]}}, "density": {"method": "The volume that VASP's r²SCAN gave after the learned potential's quench.", "known_error": "Against 31 measured amorphous metals it was 3% high on average, and its root-mean-square error in a change was 9%.", "g_per_cm3": 15.3}, "resistivity": {"method": "Calculated by the Kubo–Greenwood formula, in r²SCAN without spin, by our plane-wave PAW DFT code, at 500 eV on a shifted 3×3×3 mesh. The formula's delta function is broadened to a half-width of 0.1 eV at 1/e of its height. The conductivity is averaged over the axes. The structure is VASP's relaxed one, with no thermal motion, so the temperature enters only by the Fermi function. Spin–orbit coupling, localisation beyond the cell, and a real sample's impurities, voids and surfaces are left out.", "known_error": "It narrowly missed our bar on 93 measured amorphous metals with under 40% of Mn, Fe and Co. It was about 10% low on average, and the root-mean-square error of the logarithm was 26% (32% among films), against 53% for one constant. By a split made afterwards, the 71 that are based on transition metals give 21% against 28%, with 83% of clearly different pairs in the right order, where our bar is 85%. All ten that measure over 300 µΩ cm came out at 0.4 to 0.7 of that. Only one of the 93 held nitrogen, and none was a boride or phosphide of an early transition metal.", "at_300_k_microohm_cm": 154.0, "at_other_broadenings_microohm_cm": {"0.05 eV": 159.0, "0.2 eV": 155.0, "0.4 eV": 147.0}, "notes_on_the_results": {"cautions": ["Among the checked alloys that were calculated at 100 to 200 µΩ cm, one constant did as well as this method (22%), so a small difference from another such alloy may not be real."]}}, "density_of_states": {"method": "Our sums over the same levels, in r²SCAN without spin, by our plane-wave PAW DFT code, each broadened by exp(−x²/s²) with s = 0.15 eV, and counting both spins.", "known_error": "It wasn't checked against measurements. A measured Sommerfeld coefficient is larger than the bare one, by the electrons' coupling to vibrations and spins.", "at_the_fermi_level_per_ev_and_atom": 0.79}, "run_times": ["r²SCAN ground state and Kubo–Greenwood sums in our DFT code (100 atoms): 376 s on 16 vCPUs (AMD EPYC)."]}